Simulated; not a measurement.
{"film": "amorphous In–Ga oxide (In:Ga = 3:1)", "defect": "an oxygen vacancy", "series": "Oxygen vacancies in amorphous In–Ga oxide (In:Ga = 3:1), from site to site", "method": "Plane-wave PAW DFT in our DFT code, at the one k-point (¼, ¼, ¼) and at the film's own fixed lattice. r²SCAN found the structures, with the middle of a smooth cutoff at 330 eV in the searches and then at 540 eV. HSE06, DD-PBE0 and HISS are single points at those structures, at 510 eV. DD-PBE0 has 1/ε∞ = 0.255 of exact exchange, by the film's calculated ε∞, and HISS is a double range-separated hybrid. An even number of electrons was relaxed without spin, and then tested for a lower magnetic state in r²SCAN, but in the hybrids only at saddles with a narrow gap. \"HSE06, relaxed\" is no single point, but has each structure converged again in HSE06. At each charge DFT relaxed starting structures about the site, and for a full shell that stayed there a learned potential proposed more. The lowest form at the site was taken, which needn't be the lowest in the cell. Where hops were searched, it then settled, step by step, into any lower minimum that it reaches with its electrons kept, either over less than 0.2 eV or, if that minimum is no hop away, by a way no higher than its lowest hop. Values are for the settled form unless they say otherwise. A vacancy lies at that O site of the perfect film which is left over when all O are matched to those by the least movement, so it can move while trapped electrons stay on some of the same metals. An ionised one often settles at another site, and its main level then includes that move. Annealing, which wasn't done, would let an ionised one find lower sites and the glass close up further about it, and so raise its levels. A formation energy has the Fermi level at the conduction edge, counts O from ½O₂ and H from ½H₂ at rest, and has Kumagai and Oba's correction for a charge's images. A level (q/q′) is the Fermi level at which those charges tie. Levels are counted from the same method's conduction edge in the perfect cell, with its atoms at rest, so a negative one is in the gap and a positive one in the band. That edge is at Γ, from a 2×2×2 mesh. Electrons that spread over more than a quarter of the atoms are the band's, and give no value. Atoms' shares and charges, lengths and harmonic wavenumbers are r²SCAN's. A free energy adds the ideal gas and three modes for each atom that comes or goes, and no other change in the film's vibrations or edges. To see whether the glass itself had relaxed, each full shell's form was undone, with any missing O put back in the best of up to 25 holes. A form one hop away wasn't, and may include such a gain. It's the end of one of the lowest few hops, and others may end lower. In, Ga and Zn count as bonded to O within 2.65, 2.35 and 2.5 Å, and to H within 2.45, 2.2 and 2.25. A bond to O is broken or made if it passes that by 0.15 Å on both sides. Coordinates are in Å from the O, the vacant site, the H or the middle of two H.", "film's_making": "The film is modelled by 8 cubic, periodic and stoichiometric cells of 180 atoms, with no surface and no hydrogen of their own. A learned potential cooled each from a melt, at 10 K/ps from 1,900 to 700 K, at no pressure. r²SCAN relaxed the cells to zero pressure, though a cube keeps a shear stress of about 1 GPa, and aged them: it put a vacancy (neutral, and +2) or a proton at each O, or a hydride beside each metal atom, relaxed, undid that and relaxed again, and kept any form that was over 0.04 eV lower with no O–O or metal–metal bond. A wider search can still find lower ones. A sputtered or ALD film isn't made so, and its structure may differ.", "known_errors": "At 34 sites r²SCAN's search was repeated with twice the effort and another seed. Of their 60 forms, 49 kept their energy within 0.05 eV. Seven came out lower, by up to 0.4 eV (about 30% of r²SCAN's gap), and four higher, by up to 0.75. Forms in five compositions were relaxed again in cells eight times as large, in r²SCAN at the lower cutoff and with no new search. Some bare vacancies then gave their electrons to the band, and fell by 0.4 to 1.5 eV (30% of r²SCAN's gap or more), so the small cell can hold forms that a film wouldn't. They were all three neutral ones whose filled level lay within 0.3 eV of the conduction edge, three of 13 from there to 0.7, and seven of nine at +1 within 0.6, but none of 13 deeper forms. With electrons kept at the defect, 39 levels moved by 0.05 eV (root mean square; 4% of that gap), and 81 formation energies by 0.06, but 20 others, in which more than five atoms move over 0.5 Å, by 0.18 (15%). At the same structures, 16 r²SCAN levels differed in VASP by 0.04 eV, and 40 formation energies by 0.07 (root mean squares; 3 and 5% of the gap). From each method's conduction edge, 29 levels lay on average 0.57 eV higher in r²SCAN than in the RPA with G₀W₀'s edge, and 0.40 higher in HSE06 (19 and 14% of G₀W₀'s gap). DD-PBE0's and HISS's differed from the RPA's by 2 and 5% of it (root mean squares), though their gaps are 17% wider. Where the ionised vacancy barely stays at its site, how far it settles depends on the search. ", "lab_check": "We found no measured thermodynamic level or formation energy of this defect in an amorphous film, so those and their trends with composition are unchecked. In crystalline ZnO, each method makes the vacancy deep, with no stable +1 charge, as is observed. Its filled level's depth there was 32% (1.0 eV) less than its absorption peak's energy in HSE06, which misses our bar of 0.8 eV, and 9 to 11% less in DD-PBE0 and HISS. With no bar set, 53 neutral vacancies' filled levels in amorphous InGaZnO₄ were compared with the mean optical depths of states in two sorts of transistor, which were put down to vacancies only by comparison with DFT. On average HSE06's were 17 and 31% too shallow, DD-PBE0's 36 and 13% too deep, and HISS's within 15%. HSE06's gap of amorphous InGaZnO₄ is 21% under measured ones, and DD-PBE0's and HISS's are 8 to 9% over.", "cell": {"atoms": "In54 Ga18 O108", "side_Å": 13.21, "film's_density_g/cm³": 6.51}, "site": "cell 5, site 89 (In4), an O that was chosen at random, apart from its cell's others", "that_O_in_the_perfect_film": {"its_metals_(and_how_many_O_each_has)": "In at 2.15 Å (5 O), In at 2.16 Å (6 O), In at 2.17 Å (6 O), In at 2.21 Å (6 O)", "Bader_charge_e": -1.3, "electron's_potential_energy_over_the_mean_at_O_eV": -0.45, "atoms_within_3.5_Å_xyz": "O 0.00 0.00 0.00; In 1.03 -1.31 -1.36; In 1.02 1.37 1.32; In -1.64 1.11 -0.89; In -1.07 -1.14 1.57; O -0.77 2.60 0.60; O 0.40 -2.80 -0.16; O -2.64 0.34 1.05; O -0.51 0.75 2.86; O 2.93 -0.75 -0.58; O 2.22 2.36 -0.11; O -2.62 -0.37 -1.96; O 0.52 -2.06 2.58; O -0.75 1.91 -2.67; O 0.17 -0.98 -3.22; O -2.19 -2.58 0.44; O 2.69 0.27 2.21"}, "cell's_gap_eV": {"r²SCAN": 1.24, "HSE06": 2.21, "DD-PBE0": 2.95, "HISS": 3.14, "HSE06, relaxed": 2.24}, "calculated_static_permittivity_in_the_correction": 15.0, "charges": [{"charge": "+2", "starting_structures": "30, of which 6 went to another place or bonding", "film's_change": {"furthest_move": "O by 1.59 Å", "move_over_0.5_Å": "7 O", "bonds_broken": "5 In–O and 2 Ga–O", "bonds_made": "3 In–O and 1 Ga–O"}, "atoms_within_3.5_Å_xyz": "O 1.62 0.17 -0.49; In 0.60 -1.26 -1.52; In 1.18 1.35 1.24; O -1.62 -0.58 -1.49; O -0.60 2.20 0.60; In -1.65 1.43 -1.00; In -1.23 -1.20 1.96; O 0.35 -2.63 -0.10; O -2.71 0.18 1.15; O -0.46 0.66 2.91; O 0.52 -2.10 2.62; O -2.16 -2.60 0.59", "formation_energy_eV": {"r²SCAN": 3.89, "HSE06": 3.95, "DD-PBE0": 4.62, "HISS": 5.12}, "of_which_the_images'_correction_in_r²SCAN_eV": 0.27, "a_lower_form_one_hop_away": {"hop": "the vacancy moves", "barrier_in_r²SCAN_eV": 0.45, "formation_energy_eV": {"r²SCAN": 2.6, "HSE06": 2.68, "DD-PBE0": 3.36, "HISS": 3.8, "HSE06, relaxed": 2.72}}}, {"charge": "+1", "starting_structures": "3, of which 1 gave electrons to the conduction band", "trapped_electrons": {"of_the_highest_filled_level": "In with 5 O has 12% (and gains 0.24 e), In with 4 O has 10% (and gains 0.22 e), In with 5 O has 9% (and gains 0.19 e), In with 5 O has 6% (and gains 0.12 e)", "closest_of_those_metals": "In–In at 3.43 Å, against 3.27 in the perfect film"}, "film's_change": {"furthest_move": "O by 0.25 Å"}, "trapped_electrons'_Kohn–Sham_level_eV": {"r²SCAN": -0.45, "HSE06": -0.85, "DD-PBE0": -1.52, "HISS": -1.32, "HSE06, relaxed": -0.82}, "formation_energy_eV": {"r²SCAN": 4.43, "HSE06": 4.42, "DD-PBE0": 4.78, "HISS": 5.34, "HSE06, relaxed": 4.44}, "of_which_the_images'_correction_in_r²SCAN_eV": 0.1}, {"charge": "0", "starting_structures": "35, of which 9 gave electrons to the conduction band", "trapped_electrons": {"of_the_highest_filled_level": "In with 3 O has 20% (and gains 0.82 e), In with 5 O has 7% (and gains 0.24 e), In with 5 O has 6% (and gains 0.20 e)", "closest_of_those_metals": "In–In at 3.10 Å, against 3.64 in the perfect film"}, "film's_change": {"furthest_move": "In by 0.65 Å", "move_over_0.5_Å": "1 In", "bonds_broken": "1 In–O"}, "atoms_within_3.5_Å_xyz": "In 0.72 -0.84 -1.01; In 1.03 1.36 1.33; In -1.66 1.13 -0.89; In -1.21 -1.11 1.84; O -0.76 2.53 0.58; O 0.52 -2.76 -0.40; O -2.61 0.35 1.09; O 2.87 -0.76 -0.60; O -0.52 0.77 2.90; O 2.22 2.34 -0.10; O -2.60 -0.38 -1.93; O 0.25 -0.98 -3.13; O 0.50 -2.06 2.54; O -2.12 -2.53 0.47; O -0.76 1.90 -2.70; O 2.69 0.26 2.22", "trapped_electrons'_Kohn–Sham_level_eV": {"r²SCAN": -0.97, "HSE06": -1.56, "DD-PBE0": -2.26, "HISS": -2.17, "HSE06, relaxed": -1.55}, "formation_energy_eV": {"r²SCAN": 4.23, "HSE06": 3.99, "DD-PBE0": 4.02, "HISS": 4.5, "HSE06, relaxed": 3.99}, "a_lower_form_one_hop_away": {"hop": "the vacancy moves", "barrier_in_r²SCAN_eV": 1.56, "formation_energy_eV": {"r²SCAN": 3.57, "HSE06": 3.26, "DD-PBE0": 3.28, "HISS": 3.66, "HSE06, relaxed": 3.25}}}], "level_(+2/0)_from_the_conduction_edge_eV": {"r²SCAN": 0.17, "HSE06": 0.02, "DD-PBE0": -0.3, "HISS": -0.31}, "that_level_with_the_lower_forms_one_hop_away_eV": {"r²SCAN": 0.49, "HSE06": 0.29, "DD-PBE0": -0.04, "HISS": -0.07, "HSE06, relaxed": 0.27}, "stable_charge_at_the_conduction_edge,_before_any_hop": {"r²SCAN": "+2", "HSE06": "+2", "DD-PBE0": "0", "HISS": "0"}, "those_methods_agree_on_it": false, "levels_with_every_charge_at_the_chosen_site_eV": {"(+2/+1)": {"r²SCAN": 0.54, "HSE06": 0.47, "DD-PBE0": 0.16, "HISS": 0.22}, "(+1/0)": {"r²SCAN": -0.2, "HSE06": -0.43, "DD-PBE0": -0.76, "HISS": -0.84, "HSE06, relaxed": -0.46}}, "correlation_energy_U_there,_the_second_electron's_level_less_the_first's_eV": {"r²SCAN": -0.74, "HSE06": -0.9, "DD-PBE0": -0.92, "HISS": -1.06}, "notes": ["At charge +2, relaxing in HSE06 led to another structure, with a move of 0.7 Å, so that has no value.", "At charge +1, in r²SCAN, the highest filled level lies over the conduction edge or within 0.6 eV of it, so in a larger cell the band may take its electrons."], "note_on_the_runs": "A run of rough relaxations has up to four, with the time of all and the steps of the longest.", "run_times": ["rough r²SCAN relaxations of a search, in our DFT code, 28 runs (179 to 180 atoms): 68 to 881 s each on 8 vCPUs (AMD EPYC).", "relaxations with a learned potential, and not DFT, 2 runs (179 atoms): 7 to 10 s each on one shared H100.", "r²SCAN relaxation and single point, in our DFT code, 3 runs (179 atoms): 183 to 400 s each on 8 vCPUs (AMD EPYC).", "single points in HSE06, DD-PBE0, HISS, with the search for lower states, in our DFT code, 4 runs (179 to 180 atoms): 39 to 121 s each on one H200.", "HSE06 relaxation and single point, in our DFT code, 4 runs (179 to 180 atoms): 21 to 47 s each on one H200.", "rough r²SCAN relaxations of a search, in our DFT code (179 atoms): 227 s on 4 vCPUs (AMD EPYC).", "the molecule O₂ in each method, in our DFT code (2 atoms): 43 s on one H200.", "r²SCAN force constants by finite differences, in our DFT code (180 atoms): 240 s on 8 vCPUs (AMD EPYC).", "r²SCAN relaxation and single point, in our DFT code (180 atoms): 12 s on one H200.", "single points in r²SCAN, HSE06, DD-PBE0, HISS, with the search for lower states, in our DFT code (180 atoms): 145 s on one H200.", "single points in HSE06, with the search for lower states, in our DFT code (180 atoms): 40 s on one H200."]}